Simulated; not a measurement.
{"formula": "BaSr2Pd", "space_group": "Cmcm", "property": "electric field gradients and quadrupole couplings", "method": {"name": "r²SCAN+rVV10", "program": "our DFT code", "known_error": "In our tests on 74 crystals, 83 quadrupole couplings of various elements lay typically 10% from the measured ones, and within 25% four times in five, though small ones can be far off."}, "notes": ["The gradients are for atoms at rest. Vzz is the tensor's principal value of largest size. A coupling is the size of eQVzz/h, for the isotope's tabulated quadrupole moment Q (Stone, IAEA, INDC(NDS)-0833, 2021).", "The gradient at Pd is what is left of large parts that cancel. In our repeats of gradients over 0.3 × 10²¹ V/m² that passed our other checks, our DFT code's and VASP's sizes differed by over a quarter at 3 of 36 sites of Pd and 12 of 55 of Pt."], "caution": "Some of these results are doubtful; see the notes after them.", "values": {"sites": {"Ba": {"Vzz_1e21_V_per_m2": 4.15, "asymmetry": 0.81, "Vzz_axis": "along c", "isotope": "137Ba", "quadrupole_coupling_size_MHz": 23.7, "highest_NQR_line_MHz": 13.1}, "Sr": {"Vzz_1e21_V_per_m2": 2.34, "asymmetry": 0.32, "isotope": "87Sr", "quadrupole_coupling_size_MHz": 17.3, "highest_NQR_line_MHz": 2.85}, "Pd": {"Vzz_1e21_V_per_m2": -7.45, "asymmetry": 0.66, "isotope": "105Pd", "quadrupole_coupling_size_MHz": 119, "highest_NQR_line_MHz": 33.3}}}, "structure": {"cell": {"a": 4.322, "b": 14.316, "c": 10.543}, "sites": [["Ba", "4c", 0, 0.0867, 0.25], ["Sr", "8f", 0, 0.3501, 0.0729], ["Pd", "4c", 0, 0.7458, 0.25]], "relaxed_in": "r²SCAN+rVV10", "starting_structure": "a calculated one from the Alexandria database"}, "ground_state": {"method": "r²SCAN+rVV10", "program": "our DFT code", "energy_above_hull_meV_per_atom": 22, "magnetic_order": "none"}, "notes_on_the_results": {"notes": ["At Sr and Pd, a coarser mesh of k-points may change the gradient by up to a quarter, or by 0.04 × 10²¹ V/m² where it is small.", "Where the asymmetry is near 1, Vzz's sign and axis say little."]}, "run_times": {"this_property": ["Our DFT code, r²SCAN+rVV10 single point with electric field gradients, 2 runs (8 atoms): 11 s (600 k-points) and 23 s (1,280 k-points) on 16 vCPUs (AMD EPYC)."]}}